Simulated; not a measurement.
{"subject": "Diffusion of one Mo adatom on Cu(111) with Ag in a quarter of its top layer", "series": ["Adatoms on Cu(111) with Ag in a quarter of its top layer, in which the adatom changes", "Mo adatoms on Cu(111), with a solute in a quarter of its top layer, in which the solute changes"], "substrate": "The cell has Ag₄Cu₆₀ and one adatom, in 10.07 × 10.07 Å at 60°, and is 21.7 Å high. It was cut from the fcc crystal (a = 3.561 Å in r²SCAN+rVV10), with close-packed rows along x, and its lowest 32 atoms are held. The added element's arrangement is a chosen model, p(2×2), and wasn't compared with others, such as mixed, clustered or misfitted ones. The clean slab was relaxed in each semilocal method, also from one random shake, which found nothing lower by over 0.02 eV. No other reconstruction was tried, whatever the real face does.", "method": {"r²SCAN+rVV10": "Plane-wave PAW in the DFT code, with a cutoff of 450 eV (the middle of a smooth one), 3 × 3 k-points centred on Γ, Gaussian smearing of 0.15 eV extrapolated to zero, and a dipole correction. Spin is collinear, with a free moment. Each site and saddle is converged to 0.03 eV/Å on DFT's own forces, and each saddle's DFT curvature along its path is negative or nearly zero, unless a doubt says otherwise. Forces had an SCF tolerance of 1e-6 eV an atom, which is looser than the default. Each energy had the default, and the program's search for lower electronic states.", "PBEsol": "Converged in the same way at its own lattice constant (+0.1%), with a cutoff of 420 eV. Its points began at r²SCAN+rVV10's, and it had no search of its own for other sites or paths.", "RPBE": "Converged in the same way at its own lattice constant (+3.2%), with a cutoff of 420 eV. Its points began at r²SCAN+rVV10's, and it had no search of its own for other sites or paths.", "search": "The learned potential PET-MAD-S v1.6.0 and then PET-OMat-S v1.0.0, corrected to this case's 20 r²SCAN+rVV10 points, proposed the structures. From 10 unlike places it found 2 sites and traced 1 path between sites, and 5 exchanges with one surface atom, of which DFT followed the lowest if it came within about 0.6 eV of the hops. Every energy here is DFT's, but which sites a saddle joins, and the stability of each point in other directions, rest on that corrected potential. An exchange that DFT didn't follow can still end far below the adatom's lowest site.", "left_out": "The energies have no zero-point or thermal part, and no spin–orbit coupling. The cell is neutral, and the surface has no defects but those named."}, "known_errors": ["No measurement on a strained, capped, alloyed or partly covered metal was compared. Against 87 measured barriers on flat faces, mostly of metals, r²SCAN+rVV10's median error is 26% (0.08 eV), more often too high than too low, which misses our mark of 20%. Between cases that share an adatom or a substrate and differ by over 0.1 eV, it has the right order in 169 of 186 pairs, with a mean error of 47% of the mean difference. The measurements have errors too, and those of different laboratories sometimes differ severalfold. On the 67 that all three have, the median errors are 25% in r²SCAN+rVV10, 26% in PBEsol and 19% in RPBE.", "Against 26 measured adsorption energies of metal atoms, nearly all on metals, r²SCAN+rVV10's median error is 26% (0.53 eV; always guessing the measured median gives 15%), and it binds too strongly in 21. That misses our mark of 10%.", "A harder search from other starts, begun on another potential, was made for 24 random cases of this sort. It changed none of 31 barriers by over 0.03 eV, and 2 more had a value in only one of the searches. Rearranged structures are only met by chance, and it met one over 0.1 eV below the usual search's lowest in 1 of those cases. In one its lowest site was 1.6 eV (20%) higher.", "In 15 random cases on flat metals, two more layers with a finer k-mesh and more vacuum changed barriers by a mean of 0.01 eV (2% of their mean size) and at most 0.03 eV, and adsorption energies by a mean of 0.04 eV (1% or less of their mean size) and at most 0.14 eV. In 1 case the larger cell gave no barrier. In one more the two cells' lowest sites were unlike structures, 2.8 eV apart.", "In 11 random cases on flat metals, a wider cell changed barriers by a mean of 0.01 eV (3% of their mean size) and at most 0.07 eV, and adsorption energies by a mean of 0.04 eV (1% of their mean size) and at most 0.11 eV. In one more the two cells' lowest sites were unlike structures, 1.1 eV apart."], "meanings": "An adsorption energy is from the clean slab and the free atom, and is negative where the atom binds. A barrier for hopping is the highest saddle on the lowest route that was found from the adatom's lowest site to a copy of it, less that site's energy. A structure counts as rearranged, and not as a site, if an atom of the slab has left its place, or if the adatom lies over 2 Å below where it would touch the slab from above (by covalent radii).", "energies_eV": {"barrier for hopping, in the easiest direction": {"r²SCAN+rVV10": 0.345, "PBEsol": 0.398, "RPBE": 0.341}, "adsorption energy": {"r²SCAN+rVV10": -2.741, "PBEsol": -3.083, "RPBE": -2.212}}, "agreement_between_methods": ["The barrier for hopping spans 0.057 eV among these 3 methods, or 16% of their mean size.", "The adsorption energy spans 0.871 eV among these 3 methods, or 33% of their mean size.", "They agree on the sign of each energy that more than one of them gives."], "rates_per_second": {"about": "At 25, 100, 250 and 400 °C, for crossing one copy of that saddle from the site that its barrier counts from, by transition-state theory with no tunnelling or recrossing. Every method takes r²SCAN+rVV10's prefactors, which treat the adatom alone, on a held slab, as a quantum harmonic oscillator. The prefactors haven't been checked against measurements, and an error of 0.1 eV in a barrier changes a rate 49-fold at 25 °C and 5.6-fold at 400 °C.", "hopping, in the easiest direction": {"prefactor": "2.1e12, 2.1e12, 2.1e12, 2.1e12 (from vibrations of 1.9, 1.9 and 4.2 THz at the site, and 1.7 and 4.3 THz across the saddle)", "r²SCAN+rVV10": "3.2e6, 4.7e7, 1.0e9, 5.6e9", "PBEsol": "4.0e5, 9.0e6, 3.1e8, 2.2e9", "RPBE": "3.7e6, 5.3e7, 1.1e9, 6.0e9", "fastest_over_slowest": "9.2, 5.9, 3.5, 2.7"}}, "routes_in_r²SCAN+rVV10": {"barrier for hopping, in the easiest direction": "Routes of this height span the whole plane. On the corrected potential one of them has 2 moves, of 2.9 and 2.9 Å, and advances by (-2.5, -4.4) Å."}, "sites_and_saddles_in_r²SCAN+rVV10": {"lowest site": {"place": "an fcc hollow (above no atom of the second layer)", "nearest_neighbours_A": "2 Cu at 2.60, 1 Cu at 2.61, 1 Ag at 3.25", "height_over_the_clean_slab's_outermost_atom_A": 1.68, "most_displaced_atom_of_the_slab": "Ag, by 0.14 Å", "adatom's_Bader_charge_e": 0.41, "adatom's_Hirshfeld_moment_muB": 4.16, "cell's_moment_muB": 5.03, "change_in_the_work_function_eV": -0.75, "atoms_around_the_adatom_A": "Mo 0.00 0.00 0.00; Cu 1.29 -0.72 -2.14; Cu -1.29 -0.72 -2.14; Cu 0.00 1.51 -2.13; Ag 0.00 -2.86 -1.55; Ag 2.50 1.46 -1.54; Ag -2.50 1.46 -1.54"}, "saddle of the hop": {"energy_over_the_lowest_site_eV": 0.345, "place": "the site atop an atom", "nearest_neighbours_A": "1 Cu at 2.44, 1 Ag at 3.01, 1 Ag at 3.02", "height_over_the_clean_slab's_outermost_atom_A": 1.79, "most_displaced_atom_of_the_slab": "Cu, by 0.24 Å", "adatom's_Bader_charge_e": 0.43, "adatom's_Hirshfeld_moment_muB": 4.37, "cell's_moment_muB": 5.03, "change_in_the_work_function_eV": -0.76, "adatom's_rough_share_of_the_motion_along_the_path": 0.94, "atoms_around_the_adatom_A": "Mo 0.00 0.00 0.00; Cu 0.01 0.00 -2.44; Ag -2.51 0.01 -1.67; Ag 2.52 0.01 -1.67; Cu -1.25 -2.15 -2.15; Cu -1.24 2.16 -2.15; Cu 1.26 -2.15 -2.15; Cu 1.25 2.16 -2.15"}, "other site 1": {"energy_over_the_lowest_site_eV": 0.008, "place": "an hcp hollow (above an atom of the second layer)", "nearest_neighbours_A": "3 Cu at 2.60, 1 Ag at 3.26", "height_over_the_clean_slab's_outermost_atom_A": 1.68, "most_displaced_atom_of_the_slab": "Ag, by 0.15 Å", "adatom's_Bader_charge_e": 0.42, "adatom's_Hirshfeld_moment_muB": 4.15, "cell's_moment_muB": 4.97, "change_in_the_work_function_eV": -0.76, "atoms_around_the_adatom_A": "Mo 0.00 0.00 0.00; Cu 1.29 0.74 -2.14; Cu -1.29 0.74 -2.14; Cu 0.00 -1.49 -2.14; Ag 0.00 2.88 -1.53; Ag 2.50 -1.44 -1.54; Ag -2.50 -1.44 -1.54; Cu 0.00 0.00 -4.14"}}, "clean_surface": {"work_function_eV": {"r²SCAN+rVV10": 4.86, "PBEsol": 4.89, "RPBE": 4.55}, "top_layer's_d_band_centre_from_the_Fermi_level_eV": {"r²SCAN+rVV10": {"Ag": -4.68, "Cu": -2.69}}}, "free_atom": {"moment_muB": {"r²SCAN+rVV10": 6.0, "PBEsol": 6.0, "RPBE": 6.0}}, "run_times": ["r²SCAN+rVV10 relaxation of a bulk metal in the DFT code (1 atoms): 8 s on 8 vCPUs (AMD EPYC).", "r²SCAN+rVV10 relaxation of a clean slab (64 atoms): 363 s on 16 vCPUs (AMD EPYC).", "search for sites and paths on the learned potential PET-MAD-S v1.6.0 (65 atoms): 303 s on 8 vCPUs (AMD EPYC).", "r²SCAN+rVV10 single points that steer the search in the DFT code, 8 runs (65 atoms): 57 to 384 s each on 16 vCPUs (AMD EPYC, AMD EPYC 9755, Intel Xeon).", "search for sites and paths on the learned potential PET-OMat-S v1.0.0, corrected to the DFT points so far, 3 runs (65 atoms): 89 to 193 s each on 8 vCPUs (AMD EPYC).", "r²SCAN+rVV10 points that settle a minimum, and its search for lower states, in the DFT code, 2 runs (65 atoms): 286 to 585 s each on 16 vCPUs (AMD EPYC, Intel Xeon).", "r²SCAN+rVV10 points that settle a saddle, and its search for lower states, in the DFT code (65 atoms): 582 s on 16 vCPUs (Intel Xeon).", "r²SCAN+rVV10 single point of a clean slab, with the search for lower states, in the DFT code (64 atoms): 351 s on 16 vCPUs (AMD EPYC).", "r²SCAN+rVV10 states of a free atom in the DFT code (1 atoms): 25 s on 8 vCPUs (AMD EPYC).", "r²SCAN+rVV10 single points for the adatom's vibrations in the DFT code, 2 runs (65 atoms): 365 to 399 s each on 16 vCPUs (AMD EPYC, Intel Xeon).", "PBEsol relaxation of a bulk metal in the DFT code (1 atoms): 7 s on 8 vCPUs (AMD EPYC).", "PBEsol relaxation of a clean slab, 2 runs (64 atoms): 40 to 291 s each on 16 vCPUs (AMD EPYC).", "PBEsol single point of a clean slab, with the search for lower states, in the DFT code (64 atoms): 227 s on 16 vCPUs (AMD EPYC).", "PBEsol states of a free atom in the DFT code (1 atoms): 10 s on 8 vCPUs (AMD EPYC).", "PBEsol points that settle a minimum, and its search for lower states, in the DFT code, 2 runs (65 atoms): 358 to 361 s each on 16 vCPUs (Intel Xeon).", "PBEsol points that settle a saddle, and its search for lower states, in the DFT code (65 atoms): 731 s on 16 vCPUs (Intel Xeon).", "RPBE relaxation of a bulk metal in the DFT code (1 atoms): 6 s on 8 vCPUs (AMD EPYC).", "RPBE relaxation of a clean slab, 2 runs (64 atoms): 32 to 287 s each on 16 vCPUs (AMD EPYC).", "RPBE single point of a clean slab, with the search for lower states, in the DFT code (64 atoms): 272 s on 16 vCPUs (AMD EPYC).", "RPBE states of a free atom in the DFT code (1 atoms): 9 s on 8 vCPUs (AMD EPYC).", "RPBE points that settle a minimum, and its search for lower states, in the DFT code, 2 runs (65 atoms): 455 to 654 s each on 16 vCPUs (Intel Xeon).", "RPBE points that settle a saddle, and its search for lower states, in the DFT code (65 atoms): 548 s on 16 vCPUs (Intel Xeon)."]}